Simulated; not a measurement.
{"formula": "Ba4Nb2TeO12", "space_group": "R3m", "property": "point defect", "of": {"defect": "Nb on Te's site"}, "method": {"name": "HSE06 supercell at one k-point, with the atoms held where r²SCAN left them after a search in PBEsol, and corrected for its size", "program": "VASP 6.6.1, with our DFT code for the band gap and the permittivities, and pydefect 0.10.1 for the correction"}, "notes": ["Charges from +1 to −1 were calculated, in a supercell of 57 atoms whose images lie 10.0 Å apart. There, at one mean-value k-point, away from Γ, VASP relaxed nine defect structures with PBEsol, and then, with r²SCAN, the best at each charge that the defect held. A relaxation stops, often at its first step in the second functional, once it is predicted to gain under 4 meV more in the first or 8 meV in the second, and that gain is counted. One that runs out of steps may have up to 50 meV left. The size correction (after Kumagai and Oba) uses a static permittivity of 17 to 35 by axis.", "Where Nb has a partly filled d or f shell, its levels are less sure, since its structures and spins come from semilocal functionals, and a hybrid too can misplace such a shell.", "This Nb has no valence electron left to give once the defect's charge is −1, so at +1 the further holes are on the host's atoms. Only the nearest neighbours are listed, so longer bonds may be left out.", "In such a compound of Nb, HSE06's gap may be too wide as well as too narrow, and the levels' depths err with it.", "The remaining notes are on the crystal's structure and ground state.", "In a wide-gap oxide of Ti, V, Nb, Ta, Mo or W, the gap in r²SCAN is typically 0 to 15% below the measured edge of absorption, by our tests."], "values": {"host_band_gap_eV": 4.43, "stable_charges": [1, -1], "transition_levels": [{"charges": "+1/-1", "above_valence_band_eV": 0.86, "below_conduction_band_eV": 3.57}]}, "structure": {"cell": {"a": 5.793, "c": 28.393}, "sites": [["Ba", "3a", 0, 0, 0], ["Ba", "3a", 0, 0, 0.1478], ["Ba", "3a", 0, 0, 0.4228], ["Ba", "3a", 0, 0, 0.576], ["Nb", "3a", 0, 0, 0.2854], ["Nb", "3a", 0, 0, 0.8642], ["Te", "3a", 0, 0, 0.7063], ["O", "9b", 0.161, 0.839, 0.7402], ["O", "9b", 0.1695, 0.8305, 0.5023], ["O", "9b", 0.1711, 0.8289, 0.9172], ["O", "9b", 0.1721, 0.8279, 0.3299]], "relaxed_in": "r²SCAN", "starting_structure": "a guess, made by putting other elements into another crystal's structure, and relaxing or resizing it with learned potentials"}, "ground_state": {"method": "r²SCAN", "program": "our DFT code", "energy_above_hull_meV_per_atom": 1, "magnetic_order": "none"}, "notes_on_the_results": {"notes": ["VASP then ran HSE06 on four of the defect's structures and on the perfect cell, with the atoms held. Those are the states that were stable in r²SCAN or might become so, with any other spin that lay lowest in PBEsol but that neither of the two could hold, and the hybrid hasn't tested any other charge. The valence-band top is the perfect cell's highest level, moved by r²SCAN's step from its k-point to the true top, and the gap of 4.4 eV is HSE06's by our DFT code. These values leave out spin–orbit coupling, which narrows the ground state's gap by 0.02 eV.", "As the Fermi level rises through the gap, the defect's charge goes from +1 to −1. (+1/−1) lies 0.86 eV above the valence-band top and 3.57 eV below the conduction-band bottom. It takes more than one electron at once (negative U), and there the charge 0 lies 0.37 eV higher.", "Counting from the valence-band top, the study from r²SCAN's energies, in the same gap, has (+1/−1) at 0.71 eV.", "At a charge of −1, it has 6 O at 1.87 to 2.26 Å, where Te had 6 O at 1.88 to 2.03 Å. At a charge of +1, it has 5 O at 1.83 to 2.05 Å, where Te had 6 O at 1.88 to 2.03 Å (of which 1 O is now 2.25 Å away), and lies 0.3 Å off the site, and 2 O atoms have moved 0.7 to 0.8 Å off their sites, and two O have formed a bond of 1.49 Å."], "on_the_method": {"known_error": "This sort of defect wasn't checked systematically, but donors' levels deeper than 0.1 eV were 0.3 eV from measured ones on average, and anion vacancies' 0.5 eV."}}, "run_times": {"this_property": ["Our DFT code, r²SCAN single point (19 atoms, 32 k-points): 12 s on 4 vCPUs (AMD EPYC).", "Our DFT code, HSE06 single point with band energies (19 atoms, 25 k-points, bands at 3 k-points): 44 s on 16 vCPUs (AMD EPYC).", "Our DFT code, r²SCAN single point with band energies (19 atoms, 64 k-points, bands at 4 k-points): 14 s on 4 vCPUs (AMD EPYC).", "Our DFT code, r²SCAN DFPT Γ-point phonons, permittivity and Born charges with their ground state (19 atoms, 32 k-points, further k-points of its own for the field's response): 43 s on 16 vCPUs (AMD EPYC).", "pydefect, finite-size charge corrections, 17 runs: 2 to 3 s each on 4 vCPUs, summing to 36 s.", "Its runs, timed or not, include those on the perfect crystal, and the semilocal search for the defect's structures."]}}